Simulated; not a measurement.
{"property": "capture of carriers at a defect's level", "host": "bixbyite In₂O₃", "formula": "In2O3", "space_group": "Ia-3", "defect": "an interstitial H next to an interstitial O", "symbol": "H_i–O_i", "level": "(0/-1)", "series": ["Capture at the levels of H_i–O_i in bixbyite In₂O₃", "Capture at the (0/-1) level of H_i in bixbyite In₂O₃, alone and with a neighbouring defect", "Capture at the (0/-1) level of O_i in bixbyite In₂O₃, alone and with a neighbouring defect"], "method": "Every value is calculated by DFT, and not measured, in our plane-wave PAW DFT code. Each is under its method's name: the screened hybrid HSE06; DD-r²SCAN, which is r²SCAN with a share of 1/ε∞ = 0.232 of unscreened exact exchange; the middle-range hybrid HISS; or plain r²SCAN, whose gap is too narrow. The cell has 160 sites, on r²SCAN's lattice, with one mean-value k-point and smooth cutoffs centred on 510 eV (HSE06 and HISS) and 540 eV (DD-r²SCAN and r²SCAN). Each charge's start came from a search of many sites, shapes and spins in r²SCAN and HSE06, on an earlier build. HSE06 relaxed those starts. To find two states that a downhill path joins, one charge's structure is then given the other charge and relaxed. Each method relaxed both states at those spins, and followed each along the line through the minima, with closed shells kept unpolarised. Lower electronic states were searched for at both minima's structures, and not at the other points. The points take a looser SCF tolerance than the default, which moved a test's energy by under 0.2 meV. Where the carrier leaves its orbital on the defect, the difference of the two curves is extended as a straight line. Levels have Kumagai and Oba's correction (Phys. Rev. B 89, 195205), and count from that method's own band edges. The ions beyond the cell are added, as a second vibration that a point charge displaces, to the relaxation energies, Huang–Rhys factors, light, barriers and cross-sections. Cross-sections follow Alkauskas, Yan and Van de Walle (Phys. Rev. B 90, 075202), on each method's anharmonic curves. All take HSE06's electron–phonon coupling with the bands within 26 meV of the edge, uncorrected for the cell's charge, and a point charge's Sommerfeld factor at HSE06's harmonic mean mass. That analysis is by our own code. There is no spin–orbit coupling, dispersion term, vibrational entropy or narrowing of the gap by vibrations.", "lab_check": {"result": "This kind missed most of the marks that were set before it was compared with measurements. Only its levels passed. The figures are HSE06's, mostly for Si, Ge and GaN, and no gate oxide or silicon nitride was checked.", "levels": "Passed in HSE06 and DD-r²SCAN, and missed in the other two. 55 of 57 were found, and missed by 0.13 eV on average (10% of the gap), and by up to 0.67. DD-r²SCAN's missed by 0.13, HISS's by 0.18 and r²SCAN's by 0.28. Differences within a host missed by 0.14 eV, which is 90% of their mean size, though those over 0.2 eV had the right sign in 93% of pairs. The only three in oxides (Ga₂O₃ and ZnO) were all about 0.4 eV too shallow (34 to 71% of their depth). HSE06's gaps of GaN and AlN are 8% too narrow, and the other hybrids' 5 to 16% too wide. Oxides' gaps may be further off.", "relaxation_energies": "Missed. 20 were too large by 0.17 eV on average (53% of the measured mean), as an offset and not a factor, and the other hybrids' were larger still. In GaN about 0.07 eV of that comes from how the measured ones are defined. Changes within a host were good to 28%, and those over 0.1 eV had the right sign in 96% of pairs. Ten phonon energies were 37% too low, largely as they leave out the ions beyond the cell.", "light": "Missed. All 16 energies were too low, by 0.45 eV on average (17%; DD-r²SCAN's missed by 12% and HISS's by 11%) and by up to 1.3 in ZnO, though changes over 0.2 eV within a host all had the right sign. Ten widths in GaN were within 11% on average, but their order was unreliable.", "cross_sections": "Missed badly. 30 of 44 got a value. The 16 that release under three times their relaxation energy were off by a median factor of 10, and by up to 10⁵. The other 14 were off by a median factor of about 6,000, and by up to 10¹⁰ or more, nearly all too low, as were all 7 at attractive centres.", "barriers": "Missed. The cross-sections' own had a value for only 11, which missed by 0.02 eV on average, or as much as their size. Of the 16 classical barriers on the curves, 8 were under 0.1 eV, and the rest were 0.12 to 2.3 eV. So a high barrier or a small cross-section here doesn't show that the real capture is slow."}, "known_error": "A random sample, of 69 levels of 25 defects, was repeated in HSE06 in a cell about twice as large, at one k-point. In gaps over 2 eV the levels moved by 0.3% of the gap on average, the relaxation energies by 1.5% of their mean and the barriers by 5% of theirs. In narrower gaps those were 1.3%, 7% and 27%, the last mostly in a few cases. Cross-sections typically moved under twofold, but at worst by over 10⁵ (in Ge). By the later, fuller set of those repeats, about one in nine distances between the minima, and one in seven Huang–Rhys factors, moved by 10% or more. Searching 26 crossings in all coordinates changed their barriers by about 20% of their mean, and lowered 5 by over 0.1 eV. In a small cell, VASP's HSE06 repeated 172 sums of the two relaxation energies to 0.3% of their mean in the wider gaps, and to 0.5% in the narrower. In one more it ended in another electronic state, and was 55% higher. A barrier that rests on an extended curve is rough. Searching 61 defects again, with three times the random moves, found a lower state at 7 of their 183 stable charges (4%).", "definitions": "Q is the mass-weighted distance along the straight line from the higher charge's minimum (x = 0) to the lower's (x = 1). A charge's relaxation energy is its energy at the other's structure above its own minimum. Its phonon energy is from the cell's curvature along Q about that minimum, and its Huang–Rhys factor counts the phonons in its relaxation. A barrier on the curves is the least classical energy at which the two states meet, with the carrier at its band's edge. Tunnelling or a crossing off the line can make a real activation energy far lower, and a repulsive centre's field adds to it. Marcus's is (released − λ)²/4λ, for the mean relaxation energy λ, where the two are within twofold. A capture is inverted if it releases more than the final charge's relaxation energy. Light's energies are vertical ones, between the level and that band's edge. They're given where they lie in the gap and both charges keep the carrier on the defect, and don't show that it glows. A width is at half height, for a Gaussian. It takes one vibration along the line for all those in the cell, and so is narrower than they would give wherever soft and stiff ones both take part. A cross-section is for direct capture by many phonons alone, into one final structure, and is the coefficient over √(3kT/m), with the density-of-states mass. It leaves out capture through excited or hydrogen-like states, other vibrations, Auger capture and light, so a real one can be far larger. The carrier is taken to be in its band, though many oxides trap holes by themselves. A host's atom between the sites, with an empty site beside it, has sometimes just swung aside by about 1 Å, with its bonds whole. A small v is a vacancy.", "notes_with_values_in_HSE06_unless_they_name_another_method": ["In this host HSE06 traps a hole with no defect, about 0.12 eV from its band's edge. So a defect binds one only by as much as its level is deeper than that."], "band_gap_eV": {"HSE06": 2.6, "DD-r²SCAN": 3.52, "HISS": 3.55, "r²SCAN": 1.67}, "level_above_valence_band_eV": {"HSE06": 1.59, "DD-r²SCAN": 2.15, "HISS": 2.08, "r²SCAN": 0.97}, "distance_between_the_minima_u½Å": {"HSE06": 3.99, "DD-r²SCAN": 4.19, "HISS": 4.41, "r²SCAN": 3.48}, "longest_move_of_an_atom_Å": {"HSE06": 0.2, "DD-r²SCAN": 0.2, "HISS": 0.24, "r²SCAN": 0.18}, "part_of_each_relaxation_energy_from_ions_beyond_the_cell_eV": 0.22, "states": [{"charge": 0, "net_spin_μB": 1, "structure_in_HSE06": "One H lies between the sites, with 1 O at 0.97 Å. One O lies between the sites, with 4 In at 2.13 to 2.64 Å and 5 O at 2.42 to 2.64 Å. Those two atoms are 3.44 Å apart. Of the host's other atoms, these have drawn apart: In–O from 2.21 to 3.22 Å.", "relaxation_is_a_rough_one_from_an_extended_curve_in": "r²SCAN", "relaxation_energy_eV": {"HSE06": 1.09, "DD-r²SCAN": 1.26, "HISS": 1.4, "r²SCAN": 0.81}, "phonon_energy_meV": {"HSE06": 23, "DD-r²SCAN": 23, "HISS": 23, "r²SCAN": 22}, "Huang_Rhys_factor": {"HSE06": 42.0, "DD-r²SCAN": 48.0, "HISS": 54.0, "r²SCAN": 30.0}}, {"charge": -1, "net_spin_μB": 0, "structure_in_HSE06": "One H lies between the sites, with 1 O at 0.98 Å. One O lies between the sites, with 4 In at 2.08 to 2.39 Å and 4 O at 2.56 to 2.65 Å. Those two atoms are 3.53 Å apart. Of the host's other atoms, these have drawn apart: In–O from 2.21 to 3.17 Å.", "relaxation_energy_eV": {"HSE06": 1.33, "DD-r²SCAN": 1.44, "HISS": 1.53, "r²SCAN": 1.09}, "phonon_energy_meV": {"HSE06": 26, "DD-r²SCAN": 26, "HISS": 26, "r²SCAN": 26}, "Huang_Rhys_factor": {"HSE06": 46.0, "DD-r²SCAN": 49.0, "HISS": 53.0, "r²SCAN": 37.0}}], "electron_capture": {"reaction": "H_i–O_i(0) + e⁻ → H_i–O_i(-1)", "centre": "neutral", "energy_released_eV": {"HSE06": 1.02, "DD-r²SCAN": 1.37, "HISS": 1.47, "r²SCAN": 0.7}, "barrier_on_the_curves_eV": {"HSE06": 0.02, "DD-r²SCAN": 0.0, "HISS": 0.0, "r²SCAN": 0.03}, "Marcus's_barrier_eV": {"HSE06": 0.01, "DD-r²SCAN": 0.0, "HISS": 0.0, "r²SCAN": 0.02}, "absorbed_light_that_frees_the_carrier_eV": {"HSE06": 2.11, "DD-r²SCAN": 2.63, "HISS": 2.87}, "doubts_on_the_cross_section": "With the coupling at H_i–O_i(0) instead, HSE06 gives 1.5e-15 cm².", "direct_multiphonon_cross_section_at_300_K_cm²": {"HSE06": 1e-16, "DD-r²SCAN": 2.5e-16, "HISS": 2.8e-16, "r²SCAN": 4.5e-17}, "its_range_among_the_hybrids_in_decades": 0.4, "in_HSE06": {"coupling_eV_per_u½Å": 0.0036, "coupling_taken_at": "H_i–O_i(-1)", "Sommerfeld_factor_at_300_K": 1.0, "coefficient_at_300_K_cm³_per_s": 2.6e-09, "cross_section_cm²": {"150 K": 1.3e-16, "450 K": 8.3e-17}, "its_activation_energy_near_300_K_eV": -0.01}}, "hole_capture": {"reaction": "H_i–O_i(-1) + h⁺ → H_i–O_i(0)", "centre": "attractive", "energy_released_eV": {"HSE06": 1.59, "DD-r²SCAN": 2.15, "HISS": 2.08, "r²SCAN": 0.97}, "barrier_rests_on_an_extended_curve_in": "HSE06, DD-r²SCAN, HISS and r²SCAN", "barrier_on_the_curves_eV": {"HSE06": 0.09, "r²SCAN": 0.01}, "Marcus's_barrier_eV": {"HSE06": 0.03, "DD-r²SCAN": 0.12, "HISS": 0.06, "r²SCAN": 0.0}, "emitted_light_eV": {"HSE06": 0.49, "DD-r²SCAN": 0.89, "HISS": 0.68}, "its_width_at_0_K_eV": {"HSE06": 0.39, "DD-r²SCAN": 0.42, "HISS": 0.44}, "doubts_on_the_cross_section": "A value over 8.5e-15 cm² passes what s-wave scattering allows at 300 K, so it only shows that the capture is very fast.", "direct_multiphonon_cross_section_at_300_K_cm²": {"HSE06": 6e-14, "DD-r²SCAN": 1.1e-15, "HISS": 2.1e-14, "r²SCAN": 4.1e-13}, "its_range_among_the_hybrids_in_decades": 1.7, "in_HSE06": {"coupling_eV_per_u½Å": 0.013, "coupling_taken_at": "H_i–O_i(0)", "Sommerfeld_factor_at_300_K": 33.0, "coefficient_at_300_K_cm³_per_s": 3.1e-07, "cross_section_cm²": {"150 K": 6.1e-14, "450 K": 6.5e-14}, "its_activation_energy_near_300_K_eV": 0.01}}, "agreement_between_methods": {"the_level_lies": {"in the gap's upper half": "HSE06, DD-r²SCAN, HISS and r²SCAN"}, "the_lower_barrier_on_the_curves_is": {"the electron's": "HSE06, DD-r²SCAN and HISS", "neither, within 0.05 eV or both too high": "r²SCAN"}, "the_electron's_capture_is": {"not inverted": "HSE06, DD-r²SCAN, HISS and r²SCAN"}, "the_hole's_capture_is": {"inverted": "HSE06, DD-r²SCAN, HISS and r²SCAN"}, "range_of_λ_among_the_hybrids_as_percent_of_its_mean": 19}, "atoms_in_HSE06": {"orbital_that_takes_the_carrier": "By Löwdin's projections at x = 0.5 and one k-point, which can make like atoms differ, it has 61% on O1 (mostly p), 12% on O5 (mostly p) and 11% on O6 (mostly p), and 1% on the half of the atoms that is furthest from the defect.", "bonds_and_near_distances_that_change_most_Å_from_0_to_-1": ["In4–O1 2.499 → 2.208", "In6–O1 2.645 → 2.393", "In2–O3 2.385 → 2.574", "In4–O10 2.258 → 2.445", "In2–O1 2.181 → 2.085", "In6–O9 2.214 → 2.308"], "columns": "atom | place at x = 0, in Å from the defect's middle | move to x = 1, in Å | moments at x = 0 and 1, in μB | Bader charges likewise", "nearest_atoms": ["H1 | -0.91 1.41 -0.37 | -0.02 -0.09 -0.08 | 0.00 0.00 | 0.61 0.61", "O1 | 0.91 -1.41 0.37 | 0.01 -0.16 -0.01 | 0.74 0.00 | -0.84 -1.31", "O2 | -0.23 0.90 0.10 | -0.01 -0.02 -0.01 | 0.01 0.00 | -1.29 -1.30", "O3 | -1.96 0.90 -1.91 | -0.02 0.05 0.00 | 0.00 0.00 | -1.32 -1.33", "O4 | -1.98 2.87 0.35 | -0.02 0.01 0.01 | 0.00 0.00 | -1.33 -1.33", "In1 | 2.06 -0.48 1.91 | -0.04 -0.05 -0.10 | 0.01 0.00 | 1.98 1.98", "In2 | -0.51 -0.85 -1.18 | 0.07 -0.09 0.10 | 0.01 0.00 | 2.01 1.99", "In3 | -0.59 1.96 1.92 | -0.02 -0.01 -0.02 | 0.00 0.00 | 1.98 1.98", "O5 | 3.22 -1.93 0.86 | 0.16 0.04 0.10 | 0.10 0.00 | -1.26 -1.31", "In4 | 2.25 -3.21 -0.73 | -0.04 0.14 0.12 | 0.01 0.00 | 2.00 2.00", "O6 | -1.58 -1.81 0.43 | -0.15 0.00 -0.01 | 0.09 0.00 | -1.27 -1.31", "In5 | 1.60 1.86 -0.77 | -0.01 -0.01 -0.01 | 0.00 0.00 | 1.97 1.97", "O7 | 0.89 -1.93 2.94 | 0.02 0.01 0.04 | 0.00 0.00 | -1.30 -1.31", "O8 | 0.79 -2.41 -2.07 | 0.02 -0.04 -0.05 | 0.01 0.00 | -1.30 -1.31", "In6 | -0.49 -3.18 1.75 | 0.06 0.12 -0.10 | 0.00 0.00 | 2.00 1.99", "O9 | 0.40 -4.67 3.13 | 0.01 0.02 -0.01 | 0.00 0.00 | -1.32 -1.32", "O10 | 3.07 -4.59 -2.32 | 0.01 0.00 -0.01 | 0.00 0.00 | -1.31 -1.31"]}, "curves_in_HSE06": {"columns": "x | Q in u½Å | the cell's energy in eV above its own minimum, of H_i–O_i(0) | of H_i–O_i(-1). Brackets mark a point that the curve leaves out, as one charge's electrons are changing their state there or before it, and a dash one that wasn't obtained.", "points": ["-1.58 | -6.30 | 2.614 | –", "-1.17 | -4.68 | 1.409 | (4.180)", "-0.78 | -3.10 | 0.607 | (3.065)", "-0.38 | -1.53 | 0.146 | 2.012", "0.00 | 0.00 | 0.000 | 1.112", "0.25 | 1.00 | 0.060 | 0.649", "0.50 | 2.00 | 0.235 | 0.300", "0.75 | 2.99 | 0.513 | 0.078", "1.00 | 3.99 | 0.871 | 0.000", "1.34 | 5.34 | (1.427) | 0.159", "1.65 | 6.59 | (1.989) | 0.623", "1.95 | 7.80 | – | 1.426", "2.26 | 9.00 | – | 2.631"]}, "host_crystal": {"primitive_cell_Å": ["5.0785 5.0785 5.0785", "5.0785 -5.0785 -5.0785", "-5.0785 5.0785 -5.0785"], "supercell_matrix": [[-1, 1, 0], [-1, -1, -2], [-1, -2, -1]], "nearest_image_Å": 14.4, "means_over_directions_in_r²SCAN": {"optical_permittivity": 4.31, "static_permittivity": 10.5, "mean_longitudinal_optical_phonon_meV": 70}, "masses_of_one_band_and_valley_in_HSE06": {"electron": {"density_of_states": 0.22, "harmonic_mean": 0.22}, "hole": {"density_of_states": 5.0, "harmonic_mean": 4.4}}}, "notes_on_the_results": {"notes_with_values_in_HSE06_unless_they_name_another_method": ["H_i–O_i(0) is never the lowest charge (a negative U), by at least 0.31 eV: +1 and -1 are equal at 1.89 eV from the valence band's edge."]}, "run_times": ["HSE06 relaxation and search for lower electronic states in our DFT code, 3 runs (162 atoms): 24 to 36 s each on one H100.", "HSE06 in our DFT code: both charges' relaxations, the points of both curves, and the searches for lower electronic states (162 atoms): 238 s on one H100.", "HSE06 relaxation of the perfect supercell, and band edges in the primitive cell, in our DFT code (160 atoms): 18 s on one H200.", "HSE06 electron–phonon couplings with the band edges in our DFT code (162 atoms): 265 s on one H100.", "DD-r²SCAN in our DFT code: both charges' relaxations, the points of both curves, and the searches for lower electronic states (162 atoms): 319 s on one H100.", "DD-r²SCAN relaxation of the perfect supercell, and band edges in the primitive cell, in our DFT code (160 atoms): 17 s on one H100.", "HISS in our DFT code: both charges' relaxations, the points of both curves, and the searches for lower electronic states (162 atoms): 332 s on one H100.", "HISS relaxation of the perfect supercell, and band edges in the primitive cell, in our DFT code (160 atoms): 38 s on one H200.", "r²SCAN in our DFT code: both charges' relaxations, the points of both curves, and the searches for lower electronic states (162 atoms): 1,107 s on 32 vCPUs (AMD EPYC 9755).", "r²SCAN relaxation of the perfect supercell, and band edges in the primitive cell, in our DFT code (160 atoms): 28 s on 32 vCPUs (AMD EPYC)."]}